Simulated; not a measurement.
{"formula": "RbCe2Br7", "space_group": "Cmmm", "property": "band gap", "method": {"name": "HSE06, without phonons or spin–orbit coupling", "program": "dft", "known_error": "We have no test on such magnets, and in our tests on 44 magnetic insulators of 3d metals HSE06 missed the measured gap by 0.7 eV on average."}, "notes": ["Whether the gap is direct is judged in the zone of the magnetic cell, which is twice as large as the crystal's primitive cell and folds its bands.", "The remaining notes are on the crystal's structure and ground state.", "r²SCAN+U can choose the wrong magnetic order, or give one to a crystal that really has none."], "caution": "The crystal's structure or ground state is in some doubt; see the notes after the results.", "values": {"band_gap_eV": 4.23, "gap_type": "indirect", "least_direct_gap_eV": 4.4, "sizes_of_the_largest_moments_within_atomic_spheres_μB": {"Ce": 0.99}}, "structure": {"cell": {"a": 9.309, "b": 14.766, "c": 5.807}, "sites": [["Rb", "2a", 0, 0, 0], ["Ce", "4j", 0, 0.3004, 0.5], ["Br", "2c", 0.5, 0, 0.5], ["Br", "4i", 0, 0.284, 0], ["Br", "8q", 0.1884, 0.136, 0.5]], "relaxed_in": "r²SCAN+U (U = 1 eV on Ce)", "starting_structure": "a calculated one from the Alexandria database"}, "ground_state": {"method": "r²SCAN+U", "program": "dft", "energy_above_hull_meV_per_atom": 50, "band_gap_eV": 2.05, "magnetic_order": "antiferromagnetic", "kind_of_order_is_decided_in_this_method": false}, "notes_on_the_results": {"notes": ["The remaining notes are on the crystal's structure and ground state.", "The magnetic order is undecided, since the lowest states are too close to rank with confidence.", "The gap depends on the order: in r²SCAN+U and on the same k-points, another state, with a net moment of 2.0 μB per formula unit, has a gap that is 0.14 eV narrower."]}, "run_times": {"this_property": ["HSE06 single point with band energies (20 atoms, 16 k-points, bands at 4 k-points, spin-polarised): 7.5 min on 32 vCPUs (Intel Xeon)."]}}